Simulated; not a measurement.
{"formula": "Ba2UO2(PO4)2", "space_group": "C2/m", "property": "band gap", "method": {"name": "HSE06, without phonons or spin–orbit coupling, but for the values that name the coupling", "program": "dft"}, "notes": ["HSE06's band edges were sought on its k-mesh, at points where the ground state's bands lie at or near their edges, and where its own levels pointed to a narrower gap. So a place that symmetry doesn't fix is usually taken from those bands, and is only rough.", "The change that spin–orbit coupling makes to the gap is from HSE06 made self-consistent with it.", "Coordinates of k are in the reciprocal axes of the conventional cell.", "The remaining notes are on the crystal's structure and ground state.", "A real form can lie above another if it is made at high pressure or temperature. DFT can also misrank two forms, as r²SCAN puts rutile above anatase, and hcp Co above bcc."], "caution": "The crystal's structure or ground state is in some doubt; see the notes after the results.", "values": {"band_gap_eV": 4.25, "gap_type": "direct", "valence_top_at": "near k = (0.11, 0, −0.26)", "conduction_bottom_at": "near k = (0.11, 0, −0.26)", "least_direct_gap_eV": 4.25, "band_gap_with_spin_orbit_eV": 4.06, "gap_type_with_spin_orbit": "indirect", "least_direct_gap_with_spin_orbit_eV": 4.1}, "structure": {"cell": {"a": 12.634, "b": 5.457, "c": 7.004, "beta": 103.1}, "sites": [["Ba", "4i", 0.3382, 0, 0.2942], ["U", "2a", 0, 0, 0], ["P", "4i", 0.3518, 0, 0.7758], ["O", "4i", 0.0302, 0, 0.7625], ["O", "4i", 0.244, 0, 0.6264], ["O", "4i", 0.4486, 0, 0.6811], ["O", "8j", 0.1425, 0.2733, 0.0845]], "relaxed_in": "r²SCAN", "starting_structure": "a measured one from the Crystallography Open Database"}, "ground_state": {"method": "r²SCAN", "program": "dft", "energy_above_hull_meV_per_atom": 6, "band_gap_eV": 2.52, "band_gap_with_spin_orbit_eV": 2.35, "magnetic_order": "none"}, "notes_on_the_results": {"notes": ["The conduction bands are as low at the zone-boundary point k = (1, 0, −0.5), to within 0.01 eV.", "A uranyl group also absorbs light from about 2.5 eV (Skrodzki et al., 2018, Sci. Rep. 8, 11629), by an excitation within the group, which a band gap leaves out.", "The remaining notes are on the crystal's structure and ground state.", "The crystal lies 6 meV per atom above another structure of this formula, a measured one (COD 4340351) in space group P-1."]}, "run_times": {"this_property": ["HSE06 single point with band energies, 2 runs (15 atoms, bands at 4 k-points): 49 s (18 k-points) and 2.0 min (48 k-points) on 16 vCPUs (AMD EPYC).", "HSE06+SOC single point with band energies (15 atoms, 18 k-points, bands at 4 k-points): 2.5 min on 16 vCPUs (Intel Xeon 6975P-C).", "Together these used 86 vCPU-minutes."]}}